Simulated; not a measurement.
{"material": "amorphous Si₅₀Zn₂₆Al₂₄ oxide", "family": "silicate glasses and oxynitrides", "design": {"base": "Si", "second": "Al", "second_percent": 24, "third": "Zn", "third_percent": 26, "fourth": null, "fourth_percent": 0, "nitrogen": 0}, "nominal_atomic_percent": {"Al": 9.16, "O": 61.83, "Si": 19.08, "Zn": 9.92}, "method": "One cell of this glass, which learned potentials quenched from the melt and DFT then relaxed. One cell's values scatter about the glass's. Springs kept the hot anions from pairing. So fast a quench leaves more disorder than a real glass has, and the composition may really crystallise or unmix. VASP then calculated the cells in r²SCAN+rVV10 at one k-point, without spin. A cell counts as relaxed if no force is over 0.15 eV/Å. A learned potential proposes how the ions follow a strain or a field, and directions in which it slides are pinned. That can leave one cell's modulus a fifth too high. The moduli are Voigt's averages, an upper bound. Neighbours are counted within 1.32 times the cation's usual distance to its three nearest anions, and their means are over the cations. The mean bond length averages each kind of bond's median. The formation energy is from the elements' crystals and molecules, whose runs had their own cutoff and k-meshes, with no correction. The electrons' responses are plain r²SCAN's. The spectrum is of independent electrons on a finer mesh, with the empty bands raised by HSE06's shift. Tauc's line is fitted where α is 30,000 to 200,000 per cm, and no gap is given where it ends well below the cells' lowest transitions. The index is at 633 nm, from ε∞ in a finite field, with that spectrum's dispersion.", "check_against_measurements": {"summary": "Against measurements on dense films and bulk glasses of oxides and oxynitrides, this method's mean error, and its root-mean-square error in a change, were: density 1% low and 5% (45 cases); Young's modulus 18% low and 21% (29 cases); index 1% high and 3% (34 cases); dielectric constant κ 3% low and 37% (76 cases); Tauc gap 13% low and 23% (31 cases, and 1 with no value). Over amorphous materials of all sorts, they were 1% high and 2% for 50 bond lengths, and 1% high and 13% for 53 coordination numbers. No formation energy or thermal conductivity was compared.", "properties": {"density": {"bar": "met", "least_change_taken_as_resolved": "12%"}, "Young's modulus": {"bar": "missed, with an error in a change of 21% (23% among films), against a bar of 11% and 64% for predicting no change", "least_change_taken_as_resolved": "26%"}, "refractive index": {"bar": "missed, with an error in a change of 4.1% among films, against a bar of 3.5% and 19% for predicting no change", "least_change_taken_as_resolved": "7%"}, "dielectric constant κ": {"bar": "missed, with an error in a change of 37% (45% among films), against a bar of 15% and 90% for predicting no change", "least_change_taken_as_resolved": "45%"}, "Tauc gap": {"bar": "missed, with an error in a change of 23%, against a bar of 9% and 39% for predicting no change", "least_change_taken_as_resolved": "26%"}, "mean bond length": {"bar": "missed, with an error in a change of 2.7% among films, against a bar of 2% and 22% for predicting no change", "least_change_taken_as_resolved": "4%"}, "mean coordination number": {"bar": "missed, with an error in a change of 13% (15% among films), against a bar of 10% and 69% for predicting no change", "least_change_taken_as_resolved": "17%"}}}, "atoms_in_the_cell": {"Al": 10, "O": 63, "Si": 19, "Zn": 10}, "density_g_per_cm3": 2.971, "youngs_modulus_gpa": 73.795, "mean_coordination": 4.051, "mean_bond_length_angstrom": 1.76, "formation_energy_ev_per_atom": -2.741, "bulk_modulus_gpa": 45.123, "shear_modulus_gpa": 30.061, "failures": [], "structure_from_the_learned_potential": {"cubic_cell_side_angstrom": 11.165, "positions_angstrom": {"Al": [[7.16, 9.416, 3.719], [7.913, 8.691, 10.482], [3.051, 6.689, 1.398], [1.456, 10.77, 1.797], [1.142, 6.676, 6.214], [5.768, 2.56, 2.414], [7.101, 1.061, 4.997], [3.266, 4.422, 7.038], [1.94, 2.419, 8.916], [2.243, 3.7, 0.462]], "O": [[10.619, 9.561, 8.705], [0.354, 1.819, 5.697], [5.079, 4.209, 7.023], [1.615, 7.603, 4.804], [4.5, 1.623, 3.13], [10.095, 6.344, 1.133], [5.891, 1.929, 5.853], [4.065, 8.042, 0.95], [8.98, 9.577, 6.618], [0.39, 5.25, 2.99], [7.291, 1.849, 3.328], [3.656, 5.939, 2.898], [4.99, 2.026, 8.472], [6.734, 10.502, 5.055], [5.734, 4.199, 2.876], [7.464, 7.99, 4.704], [10.788, 7.912, 3.144], [1.91, 9.214, 9.553], [2.48, 2.902, 4.504], [4.125, 10.426, 9.666], [10.156, 5.02, 10.192], [8.721, 3.355, 1.619], [1.916, 0.687, 8.977], [7.39, 2.688, 7.725], [8.769, 9.489, 0.574], [2.749, 0.585, 5.828], [6.422, 7.254, 6.926], [2.466, 2.81, 7.139], [8.079, 5.59, 5.771], [9.621, 3.642, 5.346], [6.262, 8.482, 11.071], [8.739, 0.815, 1.418], [6.009, 6.685, 2.027], [4.249, 7.031, 9.202], [5.673, 6.094, 4.632], [0.052, 7.436, 10.101], [3.085, 5.427, 0.082], [0.388, 3.17, 8.742], [2.996, 2.852, 10.294], [1.955, 0.933, 2.872], [10.094, 2.002, 3.416], [2.373, 5.382, 5.904], [2.827, 4.956, 8.627], [10.921, 10.573, 1.724], [2.919, 3.379, 2.027], [7.256, 1.032, 9.83], [7.9, 9.538, 8.923], [9.487, 4.554, 7.779], [0.294, 9.934, 4.817], [8.73, 10.082, 3.2], [6.026, 9.273, 2.448], [5.278, 4.843, 9.755], [1.06, 7.622, 7.65], [2.294, 10.935, 0.325], [8.888, 1.085, 5.417], [10.737, 5.982, 5.939], [5.963, 2.422, 0.671], [8.574, 7.119, 10.224], [0.594, 3.417, 0.452], [1.433, 7.143, 1.485], [1.945, 9.467, 2.98], [9.179, 0.574, 8.112], [9.1, 2.743, 9.656]], "Si": [[8.749, 2.02, 2.518], [2.474, 10.707, 9.921], [9.351, 10.439, 1.688], [9.536, 5.004, 6.225], [9.221, 10.097, 8.134], [3.792, 5.569, 9.746], [6.931, 6.661, 5.459], [9.991, 6.544, 10.654], [5.283, 5.682, 3.106], [5.802, 2.72, 7.238], [2.992, 2.165, 3.066], [0.106, 6.664, 2.22], [1.991, 1.971, 5.808], [0.619, 8.427, 8.942], [8.221, 1.712, 8.723], [10.196, 3.885, 9.077], [10.081, 2.158, 5.053], [0.821, 8.681, 3.937], [5.652, 8.142, 1.39]], "Zn": [[2.105, 5.065, 3.973], [4.941, 2.984, 10.301], [10.527, 4.117, 1.575], [7.13, 9.098, 6.526], [4.381, 8.614, 10.164], [5.807, 5.984, 8.216], [7.807, 2.361, 0.112], [5.513, 0.442, 9.464], [9.655, 10.376, 5.003], [2.237, 10.71, 4.455]]}}, "structure_relaxed_by_dft": {"cubic_cell_side_angstrom": 11.127, "positions_angstrom": {"Al": [[7.134, 9.381, 3.708], [7.86, 8.669, 10.417], [3.018, 6.667, 1.401], [1.451, 10.735, 1.798], [1.148, 6.653, 6.201], [5.756, 2.536, 2.4], [7.083, 1.058, 4.971], [3.262, 4.41, 7.017], [1.922, 2.418, 8.885], [2.24, 3.685, 0.457]], "O": [[10.588, 9.516, 8.703], [0.376, 1.791, 5.681], [5.068, 4.209, 6.998], [1.626, 7.574, 4.793], [4.484, 1.594, 3.1], [10.019, 6.342, 1.15], [5.871, 1.944, 5.801], [4.026, 8.022, 0.955], [8.989, 9.519, 6.577], [0.362, 5.219, 2.995], [7.273, 1.832, 3.306], [3.63, 5.918, 2.893], [4.983, 2.016, 8.429], [6.726, 10.464, 5.055], [5.704, 4.169, 2.877], [7.46, 7.95, 4.664], [10.727, 7.888, 3.167], [1.91, 9.181, 9.557], [2.496, 2.885, 4.505], [4.1, 10.417, 9.656], [10.106, 4.996, 10.194], [8.683, 3.368, 1.618], [1.877, 0.688, 8.929], [7.38, 2.669, 7.68], [8.729, 9.465, 0.537], [2.782, 0.566, 5.834], [6.413, 7.237, 6.903], [2.471, 2.799, 7.132], [8.041, 5.552, 5.745], [9.629, 3.633, 5.35], [6.22, 8.459, 11.017], [8.734, 0.828, 1.389], [5.978, 6.649, 1.995], [4.237, 7.012, 9.17], [5.638, 6.082, 4.615], [0.058, 7.394, 10.089], [3.063, 5.408, 0.09], [0.383, 3.182, 8.692], [2.989, 2.833, 10.255], [1.927, 0.938, 2.876], [10.073, 2.0, 3.403], [2.359, 5.354, 5.884], [2.813, 4.94, 8.602], [10.887, 10.511, 1.708], [2.895, 3.383, 2.033], [7.245, 1.001, 9.782], [7.855, 9.506, 8.849], [9.43, 4.568, 7.774], [0.312, 9.909, 4.81], [8.689, 10.061, 3.171], [5.995, 9.241, 2.44], [5.269, 4.83, 9.738], [1.086, 7.59, 7.644], [2.28, 10.941, 0.33], [8.861, 1.083, 5.399], [10.692, 5.992, 5.933], [5.954, 2.407, 0.66], [8.53, 7.099, 10.159], [0.594, 3.377, 0.439], [1.4, 7.114, 1.495], [1.946, 9.429, 2.965], [9.184, 0.566, 8.071], [9.072, 2.729, 9.624]], "Si": [[8.729, 2.022, 2.502], [2.456, 10.694, 9.892], [9.314, 10.406, 1.66], [9.5, 4.999, 6.214], [9.21, 10.052, 8.088], [3.78, 5.552, 9.719], [6.908, 6.641, 5.432], [9.937, 6.527, 10.632], [5.258, 5.658, 3.092], [5.79, 2.72, 7.196], [2.983, 2.155, 3.059], [0.073, 6.642, 2.237], [2.009, 1.947, 5.809], [0.628, 8.387, 8.935], [8.208, 1.692, 8.679], [10.153, 3.884, 9.056], [10.065, 2.145, 5.041], [0.826, 8.648, 3.928], [5.619, 8.117, 1.375]], "Zn": [[2.094, 5.02, 3.958], [4.935, 2.962, 10.257], [10.492, 4.097, 1.558], [7.115, 9.077, 6.532], [4.3, 8.595, 10.131], [5.806, 5.985, 8.203], [7.791, 2.38, 0.091], [5.508, 0.425, 9.402], [9.63, 10.334, 4.961], [2.216, 10.687, 4.449]]}}, "run_times": ["melt and quench on the learned potential PET-MAD-S 1.6 (with VASP's single points, to correct its pressure), 6 runs (97 to 102 atoms): 6,044 to 9,189 s each on 4 vCPUs (AMD EPYC).", "r²SCAN+rVV10 relaxation in VASP, 6 runs (97 to 102 atoms): 634 to 2,244 s each on 16 vCPUs (AMD EPYC, Intel Xeon).", "r²SCAN response to a field in VASP, 4 runs (97 to 102 atoms): 559 to 1,742 s each on 16 vCPUs (AMD EPYC, Intel Xeon).", "r²SCAN+rVV10 force constants in VASP, 4 runs (97 to 102 atoms): 885 to 1,335 s each on 16 vCPUs (AMD EPYC, Intel Xeon).", "r²SCAN+rVV10 elastic constants in VASP, 6 runs (97 to 102 atoms): 1,580 to 2,166 s each on 16 vCPUs (AMD EPYC, Intel Xeon).", "HSE06 levels in VASP, 4 runs (97 to 102 atoms): 112 to 243 s each on 16 vCPUs (AMD EPYC, Intel Xeon).", "r²SCAN optical spectrum in VASP, 4 runs (97 to 102 atoms): 520 to 1,385 s each on 16 vCPUs (AMD EPYC)."]}